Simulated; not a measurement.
{"formula": "Rb2Ba3Cu2Sb2S10", "space_group": "C2/m", "property": "large polarons", "method": {"name": "r²SCAN+rVV10, by Fröhlich's model and Feynman's solution of it, from the band masses, the Born charges and the vibrations at Γ, with the response to a field in r²SCAN", "program": "dft", "known_error": "In our tests on six simple semiconductors and halides, the electrons' coupling lay within 20% of the value that follows from measurements in five (listed by Devreese, arXiv:cond-mat/0004497) and was half of it in CuCl (whose measured phonon we took from memory), and holes, edges of d or f bands and compounds of Pb, Bi or Po weren't tested."}, "notes": ["Spin–orbit coupling is left out. Where an edge is made of the levels of Sb, other than s levels, it can change that carrier's mass severalfold, and the other values change with the mass.", "Masses are in electron masses, at the polar phonons' energy from each band edge, and α is the Fröhlich coupling. The model leaves out short-range forces, which can trap a carrier whatever its α.", "Here k is in the reciprocal vectors of the cell that is given.", "The remaining notes are on the crystal's structure and ground state.", "r²SCAN+rVV10 puts Cu's and Ag's filled d levels too high, so such a compound's gap is typically 0.6 to 1.1 eV too narrow, and can close."], "values": {"electron_frohlich_coupling": 2.53, "electron_polaron_binding_meV": 55, "electron_polaron_mass_m_e": 1.6, "hole_frohlich_coupling": 4.3, "hole_polaron_binding_meV": 95, "hole_polaron_mass_m_e": 8.6, "mean_longitudinal_polar_phonon_meV": 21}, "structure": {"cell": {"a": 15.878, "b": 7.344, "c": 9.257, "beta": 116}, "sites": [["Rb", "4i", 0.2895, 0, 0.066], ["Ba", "2a", 0, 0, 0], ["Ba", "4i", 0.1664, 0, 0.5098], ["Cu", "4h", 0, 0.2927, 0.5], ["Sb", "4i", 0.4331, 0, 0.7814], ["S", "4i", 0.3825, 0, 0.4919], ["S", "8j", 0.0653, 0.1464, 0.738], ["S", "8j", 0.1698, 0.2551, 0.2198]], "relaxed_in": "r²SCAN+rVV10", "starting_structure": "a calculated one from the Open Quantum Materials Database"}, "ground_state": {"method": "r²SCAN+rVV10", "program": "dft", "energy_above_hull_meV_per_atom": 0, "magnetic_order": "none"}, "notes_on_the_results": {"notes": ["ε∞ is 5.60 and ε₀ is 12.0, and 1/ε∞ − 1/ε₀, as a mean over directions, is 0.0958. The longitudinal polar modes that screen most lie between 10 and 42 meV. One mean stands for them only roughly.", "Electrons, at a point near k = (0.72, 0.33, 0.06): the conductivity mass is 0.90, and α uses ⟨√m⟩² = 1.0. Summed over the polar modes, α is 2.53, and with a mean phonon of 21 meV the length √(ħ/2mω) is 13.4 Å. The polaron is bound by 55.1 meV, and its mass is 1.6. With the band's anisotropy, the coupling adds to the polaron's mass, to first order, as α = 2.98 would in a round band. By direction and band, the masses run from about 0.50 to 3.6 or more, so one mass stands for them only roughly.", "Holes, at a point near k = (1.03, 0.4, −0.47): the conductivity mass is 2.5, and α uses ⟨√m⟩² = 2.8. Summed over the polar modes, α is 4.30, and with a mean phonon of 21 meV the length √(ħ/2mω) is 8.1 Å. The polaron is bound by 95.4 meV, and its mass is 8.6. With the band's anisotropy, the coupling adds to the polaron's mass, to first order, as α = 5.14 would in a round band. By direction and band, the masses run from about 1.3 to 8.6 or more, so one mass stands for them only roughly.", "Each band within 0.12 eV of an edge is calculated out to 0.4 Å⁻¹ from it, and interpolated smoothly between the calculated directions. The conductivity mass is from the carriers' mean squared speed in those bands, by Boltzmann's weights. Their kT is set to two fifths of the phonons' energy, so that a parabolic band's current would be carried at that energy.", "For the coupling and the range of masses, a band is taken as a parabola in each direction, which understates α and the polaron's mass where it flattens further out. Where it doesn't reach the phonons' energy, the parabola is fitted where it comes nearest to that, and is rough. In the coupling, a split-off band counts by its Boltzmann factor at 300 K, or is left out if it's over 0.04 eV away and flat in some direction. A polaron's mass is the conductivity mass times the factor that Feynman's whole solution gives for the ellipsoid that best fits its band."]}, "run_times": {"this_property": ["r²SCAN+rVV10 finite-difference Γ-point phonons with their ground state (19 atoms, 36 k-points): 2.8 min on 16 vCPUs (AMD EPYC).", "r²SCAN DFPT permittivity and Born charges with their ground state (19 atoms, 36 k-points, further k-points of its own for the field's response): 44 s on 16 vCPUs (AMD EPYC).", "r²SCAN+rVV10 single point with band energies, 2 runs (19 atoms, 3×3×3 k-mesh, bands at 393 k-points): 43 to 44 s each on 16 vCPUs (AMD EPYC).", "r²SCAN+rVV10 single point with band energies, 2 runs (19 atoms, 3×3×3 k-mesh, bands at 1 k-point): 14 to 16 s each on 4 vCPUs (AMD EPYC).", "Together these used 82 vCPU-minutes."]}}